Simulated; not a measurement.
{"formula": "Al2O3", "space_group": "C2/m", "property": "point defect", "of": {"defect": "Tm on Al's site", "site": ["Al", "4i", 0.342, 0, 0.1828]}, "method": {"name": "HSE06 supercell at one k-point, with the atoms relaxed from where r²SCAN left them after a search in PBEsol, and corrected for its size, with r²SCAN's changes of energy in a larger supercell of 190 atoms, with the 4f electrons of Tm held in the core, as many as Tm³⁺ has", "program": "VASP 6.6.1, with our DFT code for the band gap and the permittivities, and pydefect 0.10.1 for the correction", "known_error": "This sort of defect wasn't checked systematically, but donors' levels deeper than 0.1 eV were 0.3 eV from measured ones on average, and anion vacancies' 0.5 eV; any level at which the 4f shell of Tm gains or loses an electron is missing, and so is any charge that needs one; those tests had no larger supercell and no relaxation in the hybrid."}, "notes": ["An electron that might trap itself beside it wasn't sought. An element's sites are numbered in the order in which the structure lists them.", "The remaining notes are on the crystal's structure and ground state.", "A real form can lie above another if it is made at high pressure or temperature. DFT can also misrank two forms, as r²SCAN puts rutile above anatase, and hcp Co above bcc.", "The gap in r²SCAN is typically 20 to 30% too narrow, by our tests."], "caution": "Some of these results are doubtful; see the notes after them.", "values": {"stable_charges": null, "transition_levels": null}, "structure": {"cell": {"a": 11.809, "b": 2.91, "c": 5.62, "beta": 104.05}, "sites": [["Al", "4i", 0.0904, 0, 0.2957], ["Al", "4i", 0.342, 0, 0.1828], ["O", "4i", 0.1606, 0, 0.6089], ["O", "4i", 0.1735, 0, 0.067], ["O", "4i", 0.4952, 0, 0.7573]], "relaxed_in": "r²SCAN", "starting_structure": "a measured one from the Crystallography Open Database"}, "ground_state": {"method": "r²SCAN", "program": "our DFT code", "energy_above_hull_meV_per_atom": 21, "magnetic_order": "none"}, "notes_on_the_results": {"notes": ["Charges from +2 to −2 were calculated, in a supercell of 100 atoms whose images lie 10.2 Å apart. There, at one mean-value k-point, away from Γ, VASP relaxed 59 defect structures with PBEsol, and then, with r²SCAN, the best at each charge that the defect held. A relaxation stops, often at its first step in the second functional, once it is predicted to gain under 4 meV more in the first or 8 meV in the second, and that gain is counted. One that runs out of steps may have up to 50 meV left. The size correction (after Kumagai and Oba) uses a static permittivity of 8.0 to 8.5 by axis. Each of two sites of Al had its own search through the charges. The numbers here are for the site Al2, on which the defect costs least in r²SCAN, to within 0.1 eV, in mid-gap.", "VASP then relaxed the perfect cell and three of the defect's structures in HSE06, on the same lattice. The perfect cell's atoms hardly moved. The valence-band top is the perfect cell's highest level, moved by r²SCAN's step from its k-point to the true top. The gap of 6.58 eV is HSE06's by our DFT code on r²SCAN's structure, plus the 0.02 eV by which relaxing widened it at the cell's k-point.", "With r²SCAN, VASP also relaxed the states that are stable or nearly so in a larger supercell, of 190 atoms whose images lie 12.9 Å apart, and corrected them likewise. That changed their energies by −0.06 eV at +1 and −0.07 eV at 0. HSE06 wasn't run in that cell, and its energies at those charges are given the same changes.", "Its levels in HSE06 aren't settled, since the study in r²SCAN, with self-interaction taken out, traps a hole on it, and the hybrid binds it less than that study does, and by under 0.6 eV if at all, starting from a structure from that study.", "Counting from the valence-band top, the study from r²SCAN's energies, in HSE06's gap of 6.56 eV on r²SCAN's structure, has (+1/0) at 0.73 eV. That study's energy at a charge of +1 isn't plain r²SCAN's, whose self-interaction tends to spread a carrier. The trapped hole's energy is taken from its orbital, as calculated in the same structure without that carrier. Not all of that study's levels are settled.", "These further numbers aren't settled. By HSE06's own states, at +2, +1 and 0, (+1/0) lies 0.06 eV inside the valence band, and the charge is 0 throughout the gap. The energy of so spread a hole depends on the cell. At its one k-point, the perfect crystal's highest filled level lies 0.05 eV below the valence-band top, and the hole gains up to 0.14 eV by exchange with itself.", "The remaining notes are on the crystal's structure and ground state.", "The crystal lies 21 meV per atom above another structure of this formula, a measured one (COD 2300448) in space group R-3c."]}, "run_times": {"this_property": ["Our DFT code, r²SCAN single point (10 atoms, 96 k-points): 4 s on 4 vCPUs (AMD EPYC 9R45).", "Our DFT code, HSE06 single point with band energies (10 atoms, 80 k-points, bands at 3 k-points): 26 s on 16 vCPUs (AMD EPYC).", "Our DFT code, r²SCAN single point with band energies (10 atoms, 200 k-points, bands at 4 k-points): 7 s on 4 vCPUs (AMD EPYC).", "Our DFT code, r²SCAN DFPT Γ-point phonons, permittivity and Born charges with their ground state (10 atoms, 96 k-points, further k-points of its own for the field's response): 26 s on 4 vCPUs (Intel Xeon 6975P-C).", "pydefect, finite-size charge corrections, 64 runs: 2 to 4 s each on 4 vCPUs, summing to 2.4 min.", "Its runs, timed or not, include those on the perfect crystal, and the semilocal search for the defect's structures."]}}